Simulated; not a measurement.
{"formula": "C10H23N2O2PS2", "space_group": "P-1", "property": "spin–orbit splittings at the band edges", "method": {"name": "r²SCAN with spin–orbit coupling", "program": "dft", "known_error": "In our tests on 11 semiconductors with no atom heavier than tellurium, r²SCAN's split-off energies were typically 5% under the measured ones (in Carrier and Wei, arXiv:cond-mat/0403409), while its gaps are usually too narrow, and its spin splittings have had only one test against measurement (Sakano et al., arXiv:1205.3005)."}, "notes": ["The bands, and so the gap, were made self-consistent with spin–orbit coupling, with no atom moved.", "The crystal has an inversion, which with time reversal keeps every level twofold, so no band's spins are split.", "Coordinates of k are in the reciprocal axes of the conventional cell.", "The remaining notes are on the crystal's structure and ground state.", "In a crystal of molecules, the gap in r²SCAN+rVV10 was typically 35 to 45% narrower than by G₀W₀ in our tests."], "values": {"r²SCAN_gap_without_the_coupling_eV": 3.94, "r²SCAN_gap_with_the_coupling_eV": 3.94, "valence_top_at": "zone-boundary point k = (0.5, −0.5, 0)", "conduction_bottom_at": "zone-boundary point k = (0.5, 0, 0)", "valence_spin_splitting_meV": 0, "valence_spin_splitting_coefficient_α_eV_Å": 0, "conduction_spin_splitting_meV": 0, "conduction_spin_splitting_coefficient_α_eV_Å": 0}, "structure": {"cell": {"a": 8.625, "b": 9.328, "c": 10.048, "alpha": 92.85, "beta": 100.74, "gamma": 94.84}, "sites": [["C", "2i", 0.003, 0.057, 0.1798], ["C", "2i", 0.0582, 0.214, 0.1709], ["C", "2i", 0.1814, 0.3391, 0.7077], ["C", "2i", 0.2023, 0.2677, 0.277], ["C", "2i", 0.2209, 0.4034, 0.8523], ["C", "2i", 0.2402, 0.8927, 0.4706], ["C", "2i", 0.3422, 0.3282, 0.9443], ["C", "2i", 0.3795, 0.8153, 0.5387], ["C", "2i", 0.399, 0.6776, 0.4589], ["C", "2i", 0.4007, 0.8659, 0.787], ["H", "2i", 0.0277, 0.9598, 0.721], ["H", "2i", 0.0801, 0.2328, 0.0691], ["H", "2i", 0.1004, 0.9787, 0.8989], ["H", "2i", 0.0981, -0.0097, 0.1669], ["H", "2i", 0.0956, 0.3996, 0.6452], ["H", "2i", 0.1127, 0.4085, 0.8935], ["H", "2i", 0.1302, 0.2278, 0.7063], ["H", "2i", 0.1294, 0.823, 0.4601], ["H", "2i", 0.1774, 0.2553, 0.3788], ["H", "2i", 0.2375, 0.3811, 0.2662], ["H", "2i", 0.2308, 0.9912, 0.5309], ["H", "2i", 0.2571, 0.9211, 0.37], ["H", "2i", 0.2885, 0.3384, 0.6643], ["H", "2i", 0.3, 0.2042, 0.2647], ["H", "2i", 0.293, 0.6012, 0.4477], ["H", "2i", 0.3003, 0.215, 0.9485], ["H", "2i", 0.3013, 0.681, 0.6815], ["H", "2i", 0.3673, 0.3802, 0.0467], ["H", "2i", 0.4012, 0.8816, 0.9899], ["H", "2i", 0.4163, 0.7017, 0.3574], ["H", "2i", 0.4521, 0.3315, 0.905], ["H", "2i", 0.5007, 0.6261, 0.51], ["H", "2i", 0.4882, 0.888, 0.5519], ["P", "2i", 0.221, 0.6822, 0.9174], ["O", "2i", 0.0664, 0.6948, 0.8066], ["O", "2i", 0.291, 0.5529, 0.8484], ["N", "2i", 0.3587, 0.7788, 0.6744], ["N", "2i", 0.3525, 0.8197, 0.9017], ["S", "2i", 0.1937, 0.6721, 0.1022], ["S", "2i", 0.4898, 0.9745, 0.2062]], "relaxed_in": "r²SCAN+rVV10", "starting_structure": "a measured one from the Crystallography Open Database"}, "ground_state": {"method": "r²SCAN+rVV10", "program": "dft", "energy_above_hull_meV_per_atom": 104, "magnetic_order": "none"}, "notes_on_the_results": {"notes": ["Without the coupling, neither edge is a threefold level that lies clear of the other bands, so no split-off energy is given."]}, "run_times": {"this_property": ["r²SCAN single point, 2 runs (80 atoms): 22 s (18 k-points) and 47 s (60 k-points) on 16 vCPUs (Intel Xeon).", "r²SCAN single point with band energies, 2 runs (80 atoms, 18 k-points): 41 s (bands at 29 k-points) and 47 s (bands at 84 k-points) on 16 vCPUs (Intel Xeon).", "r²SCAN+SOC single point with band energies (80 atoms, 18 k-points, with a search for the band edges over many further k-points): 51 s on 16 vCPUs (Intel Xeon).", "Together these used 55 vCPU-minutes."]}}